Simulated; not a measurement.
{"formula": "TlBe2(BO3)F2", "space_group": "R32", "property": "piezoelectric response", "method": {"name": "r²SCAN, from the Berry phases and stresses of strained cells, the Born charges and the vibrations at Γ, at 0 K", "program": "dft", "known_error": "In our tests of r²SCAN on three crystals like wurtzite, d₃₃ was 2 to 20% from the measured one, and a soft crystal's coefficients, or those whose electrons' and atoms' parts largely cancel, can be much further off."}, "notes": ["The coefficients are the independent ones of one domain, in Voigt's notation, with x along a and y in the plane of a and b. e is for a held strain, and d for a free crystal. Both change sign in the inverted crystal.", "The values leave out spin–orbit coupling.", "The remaining notes are on the crystal's structure and ground state.", "The gap in r²SCAN is typically 20 to 30% too narrow, by our tests.", "With spin–orbit coupling a gap in r²SCAN is usually too narrow, so it needn't be nearer the real one than the gap without."], "caution": "Some of these results are doubtful; see the notes after them.", "structure": {"cell": {"a": 4.439, "c": 19.669}, "sites": [["Tl", "3a", 0, 0, 0], ["Be", "6c", 0, 0, 0.195], ["B", "3b", 0, 0, 0.5], ["O", "9e", 0.3088, 0, 0.5], ["F", "6c", 0, 0, 0.273]], "relaxed_in": "r²SCAN", "starting_structure": "a measured one from the Crystallography Open Database"}, "values": {"largest_longitudinal_e_C_per_m2": 0.05, "largest_longitudinal_d_pC_per_N": 0.3, "largest_shear_d_pC_per_N": 0.6, "size_of_hydrostatic_d_pC_per_N": 0.0, "largest_longitudinal_g_mV_m_per_N": 2.7, "largest_thickness_coupling_k2_percent": 0.0, "largest_shear_thickness_coupling_k2_percent": 0.0, "largest_clamped_film_e31f_C_per_m2": 0.06, "largest_harvesting_figure_GPa": 0.04, "e_C_per_m2": {"e11": -0.05, "e14": -0.01}, "d_pC_per_N": {"d11": -0.3, "d14": -0.3}, "elastic_constants_GPa": {"C11": 229, "C12": 67.6, "C13": 27.0, "C33": 38.4, "C44": 19.5, "C14": 8.6}}, "ground_state": {"method": "r²SCAN", "program": "dft", "energy_above_hull_meV_per_atom": 0, "magnetic_order": "none"}, "notes_on_the_results": {"notes": ["The longitudinal e is largest in size along a, at −0.05 C/m². Of that, −0.25 comes from the electrons with the atoms held, and +0.20 from the atoms' shifts, to which the vibration at 1306 cm⁻¹ (74% B and 25% O, by kinetic energy) gives +0.21.", "A plate's most nearly longitudinal thickness vibration has a coupling k² of under 0.1%, however the plate is cut. A shear thickness vibration's k² is under 0.1% in any cut.", "In a film that its substrate holds in the plane, the transverse coefficient e₃₁,f, which is the charge on its faces for a stretch in the plane, is up to 0.06 C/m² in size, with the film's normal along a. With that normal, e₃₁,f is +0.06 C/m² for a stretch along (x, y, z) = (0.00, 0.99, −0.15), against 0.00 for one across that. Of the +0.06, +0.31 comes from the electrons with the atoms held, and −0.25 from the atoms' shifts, to which the vibration at 1306 cm⁻¹ (74% B and 25% O, by kinetic energy) gives −0.26. The harvesting figure e₃₁,f²/ε is under 0.1 GPa.", "In size, the largest longitudinal d is 0.3 pC/N, along a. The largest voltage coefficient g of a plate with electrodes on its faces, which is d over the free crystal's permittivity, both along its normal, is 2.7 mV m/N, along a. The largest shear coefficient of any cut is 0.6 pC/N in size, with the field along (x, y, z) = (0.00, 0.97, 0.23), and the shear in a plane that contains the field. The crystal isn't polar, so an equal pressure on all sides gives no polarisation.", "No total e here reaches 0.1 C/m², and two programs' values can differ by 0.02 C/m², so e and the figures that follow from it are rough."]}, "run_times": {"this_property": ["r²SCAN DFPT Γ-point phonons, permittivity and Born charges with their ground state (9 atoms, 108 k-points, further k-points of its own for the field's response): 8 s on 16 vCPUs (AMD EPYC).", "r²SCAN single point with Berry-phase polarisation, 5 runs (9 atoms, 6×6×6 k-mesh): 13 to 25 s each on 4 vCPUs (AMD EPYC), summing to 1.8 min.", "Together these used 9.2 vCPU-minutes."]}}